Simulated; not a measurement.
{"formula": "CoPd3O6", "space_group": "Cmmm", "property": "magnetic ground state among collinear orders", "method": {"name": "r²SCAN+U (U = 2.3 eV on Co)", "program": "dft", "known_error": "On oxides and halides with a U in our tests, it told rightly whether a magnet has a net moment or is an antiferromagnet in 158 of 184, missed measured ordered moments by 0.3 μB on average, and gave an order to 10 of 11 that really have none. Its competing phases and elements may have used any of our builds. Put on one zero, their energies agreed within 0.13 meV per atom in nine of ten, but about one magnetic run in fifty ended in another state."}, "notes": ["The moments are spins alone, and a site's is that within a sphere whose radius is about 0.4 of its atom's shortest bond.", "In our tests on oxides, the gap in r²SCAN with a U missed measured ones by 0.5 eV on average, and was about as often too wide as too narrow."], "caution": "Some of these results are doubtful; see the notes after them.", "values": {"magnetic_order": "antiferromagnetic", "kind_of_order_is_decided_in_this_method": true, "net_moment_μB_per_formula_unit": 0.0, "site_moments_μB": {"Co": [2.64, -2.64]}, "list_of_orders": [{"order": "the ground state's order (spins opposed in all of the Co–Co pairs at 3.13 Å and all at 6.08 Å)", "energy_meV_per_magnetic_atom": -9.3}, {"order": "spins opposed in all of the Co–Co pairs at 3.13 Å and half at 6.08 Å", "energy_meV_per_magnetic_atom": -7.2}, {"order": "spins opposed in half of the Co–Co pairs at 3.13 Å and all at 6.08 Å", "energy_meV_per_magnetic_atom": -5.8}, {"order": "spins opposed in all of the Co–Co pairs at 3.13 Å and none at 6.08 Å", "energy_meV_per_magnetic_atom": -5.3}, {"order": "parallel spins", "energy_meV_per_magnetic_atom": 0}]}, "structure": {"cell": {"a": 7.064, "b": 9.897, "c": 3.129}, "sites": [["Co", "2a", 0, 0, 0], ["Pd", "2b", 0.5, 0, 0], ["Pd", "4f", 0.25, 0.25, 0.5], ["O", "4j", 0, 0.1492, 0.5], ["O", "8p", 0.211, 0.3733, 0]], "relaxed_in": "r²SCAN+U (U = 2.3 eV on Co)", "starting_structure": "a calculated one from the Open Quantum Materials Database"}, "ground_state": {"method": "r²SCAN+U", "program": "dft", "energy_above_hull_meV_per_atom": 0}, "notes_on_the_results": {"notes": ["By their coarse meshes of k-points, the list's energies can be several meV off.", "Spins are opposed in all of the Co–Co pairs at 3.13 Å.", "This is the lowest state found from nine collinear starts. The list's distances and energies, per Co, are from rougher runs with fewer k-points, on the structure relaxed from parallel spins. With the full k-points, and relaxed only where that promised a gain, this state lies 9.3 meV per Co below parallel spins. Relaxing this order promised next to no gain, so its structure is the one to which the parallel start relaxed. The list leaves out further states, from −3.2 up.", "The electrons with a U may settle in several states, and this is the lowest that a search found in this cell."]}}